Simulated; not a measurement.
{"formula": "Hf4CoRu3", "space_group": "Pmmm", "property": "magnetic ground state among collinear orders", "method": {"name": "r²SCAN", "program": "dft", "known_error": "On metals of V to Ni other than oxides and halides in our tests, it told rightly whether a magnet has a net moment or is an antiferromagnet in 82 of 96, made strong magnets' net moments 14% too large on average, and gave moments to 13 of 22 that have no magnetic order. Its competing phases and elements may have used any of our builds. Put on one zero, their energies agreed within 0.13 meV per atom in nine of ten, but about one magnetic run in fifty ended in another state."}, "notes": ["The moments are spins alone, and a site's is that within a sphere whose radius is about 0.4 of its atom's shortest bond.", "A label such as Hf1 counts that element's sites, in the structure's order.", "The values with spin–orbit coupling rest on a further run, with no atom moved and the spins started along c. All the others leave it out.", "The polarisation is averaged over about 0.1 eV.", "Moments that are too large can reverse the polarisation's sign, as they do in iron.", "r²SCAN puts the magnetic metals Cr, Fe and Co too low in energy beside many of their compounds, so one that has been made can seem unstable, most of all where that element is among its competing phases.", "In our tests r²SCAN made most magnetic metals' net moments too large, a few by over half. A weak moment can be several times too large, and even a large one may not be real."], "caution": "Some of these results are doubtful; see the notes after them.", "structure": {"cell": {"a": 3.208, "b": 4.553, "c": 9.118}, "sites": [["Hf", "1a", 0, 0, 0], ["Hf", "1c", 0, 0, 0.5], ["Hf", "2r", 0, 0.5, 0.247], ["Co", "1f", 0.5, 0.5, 0], ["Ru", "1h", 0.5, 0.5, 0.5], ["Ru", "2s", 0.5, 0, 0.2494]], "relaxed_in": "r²SCAN", "starting_structure": "a calculated one from the Alexandria database"}, "values": {"magnetic_order": "ferromagnetic", "kind_of_order_is_decided_in_this_method": true, "net_moment_μB_per_formula_unit": 1.23, "magnetisation_T": 0.11, "site_moments_μB": {"Hf1": -0.06, "Hf3": -0.04, "Co": 1.49, "Ru1": 0.08, "Ru2": 0.09}, "spin_polarisation_at_fermi_level_percent": 50, "with_spin_orbit": {"sizes_of_spin_moments_μB": {"Co": 1.49}, "net_spin_moment_μB_per_formula_unit": 1.19}, "without_it_on_the_same_k_points": {"sizes_of_spin_moments_μB": {"Co": 1.49}, "net_spin_moment_μB_per_formula_unit": 1.18}, "list_of_orders": [{"order": "parallel spins", "energy_meV_per_magnetic_atom": 0}, {"order": "spins opposed in none of the Co–Co pairs at 3.21 Å, none at 4.55 Å and half at 9.12 Å", "energy_meV_per_magnetic_atom": 16.2}, {"order": "spins opposed in none of the Co–Co pairs at 3.21 Å, all at 4.55 Å and none at 9.12 Å", "energy_meV_per_magnetic_atom": 17.9}, {"order": "spins opposed in half of the Co–Co pairs at 3.21 Å, none at 4.55 Å and none at 9.12 Å", "energy_meV_per_magnetic_atom": 17.9}, {"order": "spins opposed in all of the Co–Co pairs at 3.21 Å, none at 4.55 Å and none at 9.12 Å", "energy_meV_per_magnetic_atom": 44}]}, "ground_state": {"method": "r²SCAN", "program": "dft", "energy_above_hull_meV_per_atom": 22}, "notes_on_the_results": {"notes": ["By their coarse meshes of k-points, the list's energies can be several meV off.", "This is the lowest state found from 12 collinear starts. The list's distances and energies, per Co, are from rougher runs with fewer k-points, on the structure relaxed from parallel spins. With the two compared states relaxed and with the full k-points, the best other state (spins opposed in none of the pairs at 3.21 Å, all at 4.55 Å and none at 9.12 Å) lies 16.4 meV per Co higher. The list leaves out further states, from +39 up."]}}